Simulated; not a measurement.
{"formula": "ZnAlAsS", "space_group": "R3m", "property": "point defect", "of": {"defect": "C on As's site"}, "method": {"name": "HSE06 supercell at one k-point, with the atoms held where r²SCAN left them after a search in PBEsol, and corrected for its size", "program": "VASP 6.6.1, with our DFT code for the band gap and the permittivities, and pydefect 0.10.1 for the correction", "known_error": "Only two deep acceptors' levels were checked, which were 0.06 and 0.13 eV deeper than measured."}, "notes": ["Charges from +1 to −1 were calculated, in a supercell of 48 atoms whose images lie 10.4 Å apart. There, at one mean-value k-point, away from Γ, VASP relaxed ten defect structures with PBEsol, and then, with r²SCAN, the best at each charge that the defect held. A relaxation stops, often at its first step in the second functional, once it is predicted to gain under 4 meV more in the first or 8 meV in the second, and that gain is counted. One that runs out of steps may have up to 50 meV left. The size correction (after Kumagai and Oba) uses a static permittivity of 9.5 to 9.9 by axis.", "Only the nearest neighbours are listed, so longer bonds may be left out.", "A shallow level's depth isn't the hybrid's own, since the model takes its mass and permittivity from the study in r²SCAN.", "The remaining notes are on the crystal's structure and ground state.", "The gap in r²SCAN is typically 20 to 30% too narrow, by our tests."], "caution": "Some of these results are doubtful; see the notes after them.", "structure": {"cell": {"a": 3.932, "c": 19.068}, "sites": [["Zn", "3a", 0, 0, 0], ["Al", "3a", 0, 0, 0.4972], ["As", "3a", 0, 0, 0.8733], ["S", "3a", 0, 0, 0.3762]], "relaxed_in": "r²SCAN", "starting_structure": "a calculated one from the Alexandria database"}, "values": {"host_band_gap_eV": 2.27, "stable_charges": [0, -1], "transition_levels": [{"charges": "0/-1", "above_valence_band_eV": 0.08, "below_conduction_band_eV": 2.19, "kind": "shallow acceptor"}]}, "ground_state": {"method": "r²SCAN", "program": "our DFT code", "energy_above_hull_meV_per_atom": 3, "magnetic_order": "none"}, "notes_on_the_results": {"notes": ["VASP then ran HSE06 on two of the defect's structures and on the perfect cell, with the atoms held. Those are the states that were stable in r²SCAN or might become so, and the hybrid hasn't tested any other charge. The valence-band top is the perfect cell's highest level, moved by r²SCAN's step from its k-point to the true top, and the gap of 2.3 eV is HSE06's by our DFT code.", "As the Fermi level rises through the gap, the defect's charge goes from 0 to −1. (0/−1) is shallow: no deeper state of its hole was found, and a hydrogen-like model with a calculated band mass of 0.54 free-electron masses binds it by roughly 0.077 eV. No positive state was found to be stable in the gap.", "Counting from the valence-band top, the study from r²SCAN's energies, in the same gap, has (0/−1) shallow, about 0.077 eV from the valence-band top by a hydrogen-like model.", "At a charge of −1, it has 3 Al at 1.98 Å and 1 Zn at 2.03 Å, where As had 3 Al at 2.41 Å and 1 Zn at 2.42 Å.", "In HSE06 some of the charge is in a band at a charge of 0, so that state is left out.", "These further numbers aren't settled. A state at a charge of 0 isn't counted, since some of the charge is in a band. If it is counted, then by HSE06's own states, at 0 and −1, (0/−1) lies 0.11 eV above the valence-band top. The energy of so spread a hole depends on the cell. At its one k-point, the perfect crystal's highest filled level lies 0.28 eV below the valence-band top, and the hole gains up to 0.13 eV by exchange with itself."]}, "run_times": {"this_property": ["Our DFT code, r²SCAN single point (4 atoms, 108 k-points): 5 s on 4 vCPUs (AMD EPYC).", "Our DFT code, HSE06 single point (4 atoms, 108 k-points): 8 s on 16 vCPUs (AMD EPYC).", "Our DFT code, r²SCAN single point with band energies (4 atoms, 256 k-points, bands at 4 k-points): 6 s on 4 vCPUs (AMD EPYC).", "Our DFT code, r²SCAN DFPT Γ-point phonons, permittivity and Born charges with their ground state (4 atoms, 196 k-points, further k-points of its own for the field's response): 27 s on 4 vCPUs (AMD EPYC).", "pydefect, finite-size charge corrections, 10 runs: 2 to 4 s each on 4 vCPUs, summing to 23 s.", "Its runs, timed or not, include those on the perfect crystal, and the semilocal search for the defect's structures."]}}